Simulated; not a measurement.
{"formula": "LaV2Fe9", "space_group": "R-3m", "property": "relaxed structure and formation energy", "method": {"name": "r²SCAN", "program": "dft", "known_error": "On magnetic metals in our tests, it missed measured formation enthalpies by 0.08 eV per atom and volumes by 2% on average. Its competing phases and elements may have used any of our builds. Put on one zero, their energies agreed within 0.13 meV per atom in nine of ten, but about one magnetic run in fifty ended in another state."}, "notes": ["A learned potential took the relaxation's first steps, and DFT finished it. No distortion of lower symmetry was looked for, except any that an order of spins or orbitals brings, so the crystal may be unstable against one.", "The hull is built from a list of measured and predicted phases of these elements, in the same method. Most of those were relaxed by a learned potential and then loosely by DFT, which in a few left the potential's cell as it was.", "In our tests the cohesive energies of 22 transition metals missed by 0.4 eV per atom on average, and a compound carries its elements' errors in proportion.", "The states at the Fermi level are averaged over about 0.1 eV.", "A label such as Fe1 counts that element's sites, in the structure's order.", "Our list of phases has no other structure of this formula, so none was compared.", "r²SCAN puts the magnetic metals Cr, Fe and Co too low in energy beside many of their compounds, so one that has been made can seem unstable, most of all where that element is among its competing phases. In our tests, the formation energies of CoSb, Co₂P, Zr₂Co, HfCo₂, FeGe, FeSi and Cr₃Si lay about 0.1 to 0.2 eV per atom above measured ones, but those of Pt's alloys with Cr or Fe (CrPt₃, FePt, FePt₃ and Fe₃Pt) lay about as far below.", "r²SCAN can give a metal moments that are too large, or that the real one lacks, and can choose the wrong order."], "values": {"formation_energy_eV_per_atom": 0.075, "energy_above_hull_meV_per_atom": 163, "cohesive_energy_eV_per_atom": 4.53, "band_gap_eV": 0.0, "states_at_fermi_level_per_eV_per_atom": 0.74, "unenhanced_sommerfeld_coefficient_mJ_per_K2_per_mol_of_atoms": 1.74, "density_g_per_cm3": 7.26, "volume_Å3_per_atom": 14.18, "magnetic_order": "ferrimagnetic", "kind_of_order_is_decided_in_this_method": true, "net_moment_μB_per_formula_unit": 16.1, "dimensions_of_bonding": 3, "is_polar": false, "nearest_neighbours_Å": {"Fe–Fe": 2.36, "V–Fe": 2.77, "La–Fe": 2.88}, "neighbours": {"La": "18 Fe (6 at 2.88 and 12 at 3.25 Å) and 2 V at 3.46 Å", "V": "12 Fe (3 at 2.77, 6 at 2.85 and 3 at 2.92 Å), 3 V at 3.04 Å and 1 La at 3.46 Å", "Fe1": "6 Fe at 2.36 Å and 6 V at 2.92 Å [icosahedron]", "Fe2": "9 Fe (3 at 2.52, 3 at 2.54 and 3 at 2.88 Å) and 3 La at 2.88 Å", "Fe3": "7 Fe at 2.36 to 2.54 Å, 3 V (1 at 2.77 and 2 at 2.85 Å) and 2 La at 3.25 Å [icosahedron]"}, "lowest_mixture_of_other_formulas": [{"formula": "VFe7", "space_group": "I4/mmm", "share_of_atoms": 0.5, "formation_energy_eV_per_atom": -0.08, "structure_is_from": "our own calculations"}, {"formula": "VFe3", "space_group": "Immm", "share_of_atoms": 0.417, "formation_energy_eV_per_atom": -0.115, "structure_is_from": "our own calculations"}, {"formula": "La", "share_of_atoms": 0.083}], "energy_above_that_mixture_meV_per_atom": 163}, "structure": {"cell": {"a": 4.983, "c": 23.734}, "sites": [["La", "3a", 0, 0, 0], ["V", "6c", 0, 0, 0.1457], ["Fe", "3b", 0, 0, 0.5], ["Fe", "6c", 0, 0, 0.3331], ["Fe", "18h", 0.1662, 0.8338, 0.2456]], "relaxed_in": "r²SCAN", "before_relaxation": {"source": "a guess, made by putting other elements into a known structure and scaling its cell", "space_group": "R-3m", "cell": {"a": 4.85, "c": 23.32}, "sites": [["La", "3a", 0, 0, 0], ["V", "6c", 0, 0, 0.1441], ["Fe", "3b", 0, 0, 0.5], ["Fe", "6c", 0, 0, 0.3335], ["Fe", "18h", 0.1645, 0.8355, 0.2467]]}}, "notes_on_the_results": {"notes": ["The formation energy is relative to double hcp La, bcc V and ferromagnetic bcc Fe."]}, "run_times": {"relaxation_and_ground_state": ["The learned potential PET-OMat, first guess at the structure, which DFT may not use (12 atoms): 8 s on 4 vCPUs (AMD EPYC).", "r²SCAN single point, 2 runs (12 atoms, spin-polarised): 2.3 min (64 k-points) and 5.2 min (196 k-points, light settings) on 4 vCPUs (AMD EPYC).", "r²SCAN relaxation, 2 runs (12 atoms, 256 k-points, spin-polarised): 21 s (6 steps) and 26 s (7 steps) on 16 vCPUs.", "r²SCAN single point, 27 runs (12 atoms, 196 k-points, light settings): from 11 s to 85 s (spin-polarised) on 4 vCPUs (AMD EPYC), summing to 15 min.", "r²SCAN single point, 57 runs (spin-polarised): from 8 s (24 atoms, 98 k-points, light settings) to 81 s (12 atoms, 196 k-points, light settings) on 16 vCPUs, summing to 28 min.", "r²SCAN single point with band energies (12 atoms, 500 k-points, bands at 150 k-points, spin-polarised): 26 s on 16 vCPUs (AMD EPYC).", "Together these used 9.2 vCPU-hours."]}}